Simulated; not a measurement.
{"formula": "YbPt2Si", "space_group": "Pnma", "property": "magnetic moments under pressure", "method": {"name": "r²SCAN, from cells of slightly less and more volume with the shape and atoms relaxed, at 0 K", "program": "dft", "known_error": "In our tests of r²SCAN on three strongly magnetic metals, the net moment's fall with pressure was within 12% of the measured one in two of them, but three times too small in YFe₂, and in 29 crystals whose d ln m/d ln V was 1 or more, another meta-GGA found no magnetic order in half, and typically differed by a factor of two in the rest."}, "notes": ["The values leave out spin–orbit coupling.", "The remaining notes are on the crystal's structure and ground state.", "A real form can lie above another if it is made at high pressure or temperature. DFT can also misrank two forms, as r²SCAN puts rutile above anatase, and hcp Co above bcc.", "r²SCAN binds trivalent Yb too weakly, by about 0.6 eV for each Yb atom beyond its usual error, and divalent YbCl₂ by 0.4, in our tests against measurement. It also puts Yb's filled 4f levels too high, which narrows the gap of a compound of divalent Yb or closes it.", "r²SCAN can give a metal moments that are too large, or that the real one lacks, and can choose the wrong order."], "caution": "Some of these results are doubtful; see the notes after them.", "values": {"log_moment_slope_with_log_volume": -0.89, "hydrostatic_bulk_modulus_GPa": 145}, "structure": {"cell": {"a": 7.305, "b": 6.914, "c": 5.462}, "sites": [["Yb", "4c", 0.0231, 0.25, 0.1295], ["Pt", "8d", 0.1758, 0.052, 0.5979], ["Si", "4c", 0.3768, 0.25, 0.8701]], "relaxed_in": "r²SCAN", "starting_structure": "a measured one from the Crystallography Open Database"}, "ground_state": {"method": "r²SCAN", "program": "dft", "energy_above_hull_meV_per_atom": 22, "magnetic_order": "antiferromagnetic", "kind_of_order_is_decided_in_this_method": false}, "notes_on_the_results": {"notes": ["With 2% less and more volume (steps of 0.02 in ln V), and the shape and atoms relaxed, in the same magnetic order, the pressure changes by +3.06 and −2.75 GPa, which is a bulk modulus of 145 GPa. Each 1% of volume changes a by 0.38%, b by 0.13% and c by 0.48%.", "The integral of the spin density's size, which is 0.11 μB per atom, changes by +1.79% when squeezed and by −1.78% when stretched, so d ln m/d ln V is −0.89.", "Its elastic constants didn't settle whether the structure is mechanically stable, and these results are for it with its symmetry kept.", "The remaining notes are on the crystal's structure and ground state.", "The crystal lies 22 meV per atom above another structure of this formula, one built by analogy with a form of CePt₂Si, in space group Cmcm.", "The magnetic order is undecided, since the lowest states are too close to rank with confidence."]}, "run_times": {"this_property": ["r²SCAN relaxation in a fixed cell, with its SCF unconverged, 4 runs (16 atoms, 336 k-points, spin-polarised): 6.2 to 11 min each on 16 vCPUs, summing to 35 min.", "r²SCAN relaxation in a fixed cell, 4 runs (16 atoms, 336 k-points, spin-polarised): from 16 min (2 steps) to 21 min (3 steps) on 32 vCPUs (AMD EPYC), summing to 76 min.", "r²SCAN relaxation in a fixed cell, 2 runs (16 atoms, 336 k-points, spin-polarised): 20 min (4 steps) and 30 min (5 steps) on 16 vCPUs.", "Together these used 63 vCPU-hours."]}}